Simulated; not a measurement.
{"formula": "Fe3Si2O8", "space_group": "P2_1/c", "property": "Raman spectrum", "method": {"name": "harmonic modes at Γ, from force constants by displacements in r²SCAN+U", "program": "The DFT code, with our own scripts for the modes and their symmetries", "known_error": "In our tests on 11 magnets with a gap, ten of them with a U, half of 62 measured Raman lines were met within 1.2%, and nine in ten within 3.8%."}, "notes": ["Only a few kinds of bond are examined in naming a mode's motion, so it may also stretch others.", "Scattering by magnons is left out.", "The remaining notes are on the crystal's structure and ground state.", "In our tests on oxides, the gap in r²SCAN with a U missed measured ones by 0.5 eV on average, and was about as often too wide as too narrow.", "r²SCAN+U can choose the wrong magnetic order, or give one to a crystal that really has none."], "values": {"lines_allowed_by_symmetry": 36, "strongest_line_cm-1": null, "strongest_line_percent_of_area": null, "strongest_line_efficiency_1e-9_per_cm_per_sr": null, "total_efficiency_1e-9_per_cm_per_sr": null, "lines": [{"frequency_cm-1": 113, "symmetry": "Ag", "kinetic_energy_and_motion": "Fe 54%, O 33%"}, {"frequency_cm-1": 121, "symmetry": "Bg", "kinetic_energy_and_motion": "Fe 62%, O 29%"}, {"frequency_cm-1": 167, "symmetry": "Ag", "kinetic_energy_and_motion": "O 56%, Fe 31%"}, {"frequency_cm-1": 167, "symmetry": "Bg", "kinetic_energy_and_motion": "O 67%, Fe 24%; turns SiO₄ groups"}, {"frequency_cm-1": 190, "symmetry": "Ag", "kinetic_energy_and_motion": "Fe 42%, O 37%, Si 20%"}, {"frequency_cm-1": 191, "symmetry": "Bg", "kinetic_energy_and_motion": "O 48%, Fe 39%"}, {"frequency_cm-1": 205, "symmetry": "Ag", "kinetic_energy_and_motion": "O 58%, Fe 29%"}, {"frequency_cm-1": 217, "symmetry": "Bg", "kinetic_energy_and_motion": "O 49%, Fe 34%, Si 17%; shifts SiO₄ groups"}, {"frequency_cm-1": 251, "symmetry": "Ag", "kinetic_energy_and_motion": "Fe 52%, O 46%"}, {"frequency_cm-1": 273, "symmetry": "Bg", "kinetic_energy_and_motion": "O 40%, Fe 36%, Si 23%"}, {"frequency_cm-1": 279, "symmetry": "Ag", "kinetic_energy_and_motion": "O 66%, Fe 20%"}, {"frequency_cm-1": 283, "symmetry": "Bg", "kinetic_energy_and_motion": "O 72%, Fe 17%"}, {"frequency_cm-1": 312, "symmetry": "Ag", "kinetic_energy_and_motion": "O 60%, Fe 25%, Si 16%"}, {"frequency_cm-1": 318, "symmetry": "Bg", "kinetic_energy_and_motion": "O 62%, Fe 24%"}, {"frequency_cm-1": 338, "symmetry": "Ag", "kinetic_energy_and_motion": "O 77%, Si 18%"}, {"frequency_cm-1": 359, "symmetry": "Bg", "kinetic_energy_and_motion": "O 57%, Fe 24%, Si 19%"}, {"frequency_cm-1": 364, "symmetry": "Ag", "kinetic_energy_and_motion": "O 92%; stretches Fe–O"}, {"frequency_cm-1": 375, "symmetry": "Bg", "kinetic_energy_and_motion": "O 77%, Fe 17%; stretches Fe–O"}, {"frequency_cm-1": 398, "symmetry": "Ag", "kinetic_energy_and_motion": "O 78%, Fe 17%; stretches Fe–O"}, {"frequency_cm-1": 399, "symmetry": "Bg", "kinetic_energy_and_motion": "O 96%; bends SiO₄ groups"}, {"frequency_cm-1": 437, "symmetry": "Ag", "kinetic_energy_and_motion": "O 88%; bends SiO₄ groups"}, {"frequency_cm-1": 455, "symmetry": "Bg", "kinetic_energy_and_motion": "O 89%; bends SiO₄ groups"}, {"frequency_cm-1": 503, "symmetry": "Ag", "kinetic_energy_and_motion": "O 77%, Si 18%; bends SiO₄ groups"}, {"frequency_cm-1": 515, "symmetry": "Bg", "kinetic_energy_and_motion": "O 79%, Si 18%; bends SiO₄ groups"}, {"frequency_cm-1": 564, "symmetry": "Ag", "kinetic_energy_and_motion": "O 79%, Si 17%; bends SiO₄ groups"}, {"frequency_cm-1": 587, "symmetry": "Ag", "kinetic_energy_and_motion": "O 78%, Si 22%; bends SiO₄ groups"}, {"frequency_cm-1": 592, "symmetry": "Bg", "kinetic_energy_and_motion": "O 76%, Si 16%; bends SiO₄ groups"}, {"frequency_cm-1": 634, "symmetry": "Bg", "kinetic_energy_and_motion": "O 81%, Si 15%; bends SiO₄ groups"}, {"frequency_cm-1": 797, "symmetry": "Bg", "kinetic_energy_and_motion": "O 63%, Si 37%; stretches Si–O antisymmetrically"}, {"frequency_cm-1": 804, "symmetry": "Ag", "kinetic_energy_and_motion": "O 61%, Si 38%; stretches Si–O antisymmetrically"}, {"frequency_cm-1": 863, "symmetry": "Ag", "kinetic_energy_and_motion": "O 96%; stretches Si–O"}, {"frequency_cm-1": 870, "symmetry": "Bg", "kinetic_energy_and_motion": "O 95%; stretches Si–O symmetrically"}, {"frequency_cm-1": 909, "symmetry": "Ag", "kinetic_energy_and_motion": "O 58%, Si 42%; stretches Si–O antisymmetrically"}, {"frequency_cm-1": 913, "symmetry": "Bg", "kinetic_energy_and_motion": "O 58%, Si 42%; stretches Si–O antisymmetrically"}, {"frequency_cm-1": 949, "symmetry": "Ag", "kinetic_energy_and_motion": "O 60%, Si 40%; stretches Si–O antisymmetrically"}, {"frequency_cm-1": 970, "symmetry": "Bg", "kinetic_energy_and_motion": "O 61%, Si 39%; stretches Si–O antisymmetrically"}], "optical_modes_by_where_symmetry_allows_them": {"Raman": "18Ag + 18Bg", "infrared": "20Au + 19Bu"}}, "structure": {"cell": {"a": 5.808, "b": 4.834, "c": 10.199, "beta": 91.19}, "sites": [["Fe", "2a", 0, 0, 0], ["Fe", "4e", 0.2599, 0.0015, 0.7267], ["Si", "4e", 0.249, 0.5561, 0.9035], ["O", "4e", 0.0296, 0.7216, 0.8296], ["O", "4e", 0.2357, 0.2241, 0.8938], ["O", "4e", 0.2408, 0.6695, 0.0531], ["O", "4e", 0.4556, 0.695, 0.8183]], "relaxed_in": "r²SCAN+U (U = 2.5 eV on Fe)", "starting_structure": "a calculated one from the Materials Project"}, "ground_state": {"method": "r²SCAN+U", "program": "dft", "energy_above_hull_meV_per_atom": 44, "magnetic_order": "antiferromagnetic"}, "notes_on_the_results": {"notes": ["The lines' areas aren't calculated. The DFT code gives a magnet's only in a GGA, and in PBEsol without a U this one has no gap, or almost none.", "A separate calculation of its harmonic spectrum, by frozen waves, found no imaginary mode at its own wavevectors."]}, "run_times": {"this_property": ["r²SCAN+U finite-difference Γ-point phonons with their ground state (26 atoms, 80 k-points, spin-polarised): 1.9 h on 16 vCPUs (AMD EPYC).", "PBEsol single point (26 atoms, 36 k-points, spin-polarised): 20 s on 16 vCPUs (Intel Xeon).", "Together these used 30 vCPU-hours."]}}